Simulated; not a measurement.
{"material": "amorphous Ta₃₈Nb₃₀Zr₂₂Y₁₀ oxide", "nominal_atomic_percent": {"Nb": 9.12, "O": 69.6, "Ta": 11.55, "Y": 3.04, "Zr": 6.69}, "how_its_cells_were_made": "The learned potential PET-MAD-S 1.6 cooled 6 melts of about 102 atoms (starting temperature 4100 to 4500 K) at 91 to 99 K/ps, with its pressure corrected to DFT's, to 45% of their starting temperature, and then to 300 K in a few ps. VASP, in r²SCAN+rVV10 without spin, then relaxed each glass's atoms and volume at 0 K. Springs kept the hot anions from pairing. So fast a quench leaves more disorder than a real glass has, and the composition may really crystallise or unmix.", "cell": "Number 5 of 6. One cell's values scatter about the glass's.", "atoms_in_the_cell": {"Nb": 9, "O": 71, "Ta": 12, "Y": 3, "Zr": 7}, "structure": {"method": "A learned potential's quench, last relaxed in r²SCAN+rVV10 by our DFT code.", "cubic_cell_side_angstrom": 11.241, "positions_angstrom": {"Nb": [[10.63, 2.72, 1.89], [3.68, 0.63, 9.65], [3.27, 7.21, 3.1], [0.76, 9.64, 10.61], [8.79, 5.7, 0.63], [2.99, 3.41, 0.86], [6.6, 1.42, 8.22], [3.36, 0.57, 3.22], [1.63, 1.76, 6.1]], "O": [[8.76, 7.28, 4.89], [9.82, 3.87, 7.65], [10.7, 2.17, 9.64], [5.93, 4.02, 3.18], [5.79, 8.31, 9.14], [2.24, 10.53, 10.93], [2.17, 4.73, 10.83], [4.71, 4.11, 0.62], [0.01, 5.52, 4.9], [1.34, 6.25, 2.71], [5.12, 0.03, 10.58], [6.5, 1.71, 0.81], [7.54, 6.32, 2.18], [0.08, 8.36, 3.86], [4.69, 1.44, 8.23], [0.45, 3.22, 3.35], [6.85, 10.79, 7.74], [7.22, 2.28, 6.82], [8.06, 10.1, 0.48], [0.84, 7.6, 0.05], [10.41, 9.42, 6.23], [10.04, 4.51, 1.36], [8.28, 10.89, 5.22], [1.42, 7.73, 6.35], [8.8, 4.2, 10.29], [2.33, 8.47, 2.08], [9.0, 2.84, 3.5], [5.79, 6.95, 6.4], [8.18, 1.17, 9.59], [11.18, 1.69, 5.41], [9.45, 9.75, 2.95], [3.79, 8.17, 4.47], [3.08, 5.71, 4.44], [4.74, 6.61, 2.03], [6.58, 6.16, 11.15], [3.71, 8.62, 7.19], [10.46, 11.02, 10.9], [10.67, 0.83, 2.57], [6.29, 1.49, 4.24], [1.87, 10.84, 3.27], [1.94, 3.64, 5.6], [1.54, 11.0, 6.07], [2.67, 5.95, 8.27], [5.01, 10.93, 2.76], [9.73, 6.64, 7.25], [7.69, 8.51, 6.88], [0.25, 5.25, 9.31], [9.14, 1.78, 0.85], [9.85, 7.14, 1.73], [5.48, 10.23, 5.55], [7.65, 5.7, 8.23], [3.18, 1.49, 4.82], [1.62, 2.23, 7.91], [9.22, 9.95, 8.8], [6.84, 9.16, 3.23], [9.52, 0.75, 7.27], [3.28, 1.66, 1.7], [7.72, 0.31, 2.5], [2.63, 4.14, 2.45], [6.4, 2.93, 9.53], [7.48, 4.01, 1.11], [11.21, 9.61, 1.26], [3.14, 10.63, 8.47], [0.8, 2.8, 0.64], [2.77, 2.22, 10.31], [0.51, 10.67, 8.8], [9.36, 6.61, 10.38], [1.36, 8.32, 9.11], [7.91, 4.81, 5.62], [3.55, 7.04, 10.62], [5.5, 8.91, 0.67]], "Ta": [[1.88, 6.47, 9.82], [7.67, 6.39, 6.46], [1.45, 4.65, 4.09], [9.5, 10.93, 1.43], [7.7, 2.64, 10.82], [9.5, 5.33, 8.72], [6.64, 10.85, 4.25], [10.12, 0.47, 9.06], [8.77, 10.07, 6.99], [0.46, 7.82, 2.01], [5.92, 5.14, 1.75], [5.36, 7.54, 10.73]], "Y": [[3.51, 6.66, 6.36], [9.12, 2.87, 5.81], [11.14, 10.69, 4.34]], "Zr": [[1.83, 9.47, 7.38], [7.26, 2.4, 2.74], [10.84, 7.35, 5.64], [1.04, 3.27, 9.61], [5.67, 9.04, 7.2], [8.4, 7.99, 3.1], [6.26, 10.77, 1.04]]}}, "density": {"method": "The volume that VASP's r²SCAN+rVV10 gave after the learned potential's quench.", "known_error": "It was 4% from the measured density (root mean square) in 45 oxide glasses and dense films.", "g_per_cm3": 5.9}, "thermal_conductivity": {"method": "Calculated by the harmonic theory of Allen and Feldman, in r²SCAN+rVV10 without spin, by our plane-wave PAW DFT code. That relaxed the cell's atoms again at its volume, to 0.003 eV/Å, and found its force constants by perturbation theory, at 500 eV and Γ. They were interpolated to 4×4×4 wavevectors, with the long-ranged forces of the Born charges. A mode's diffusivity sums its couplings to the others by the heat flux, and we gave that sum's delta function a Gaussian's standard deviation of 1.1 meV, which is four spacings of the lower half of the modes. The modes have Bose–Einstein statistics, and the structure is frozen at every temperature. Anharmonicity, the long free paths of sound waves, any electrons' heat and a film's interfaces are left out.", "known_error": "It usually reads low, and it failed its check on films. For about 55 bulk oxide glasses at room temperature, it gave a median 0.8 of the measured value, and 0.65 to 1.1 for eight in ten. About a quarter of those were measured as diffusivities, which we multiplied by our own heat capacities. For 19 oxide and nitride films the median was 0.8 too, but that range was 0.5 to 1.6, and it predicted the changes between one laboratory's films no better than assuming none. In–Zn and In–Ga–Zn oxides read 0.45 to 0.75, and no oxide of Hf or Zr could be checked. Other temperatures are nearly unchecked, and the cold values can be much lower still, as Si₃N₄'s was at 100 K.", "at_300_k_w_per_m_k": 0.764, "along_x_y_and_z_at_300_k_w_per_m_k": [0.709, 0.78, 0.803], "by_temperature_w_per_m_k": {"100 K": 0.391, "150 K": 0.534, "200 K": 0.635, "250 K": 0.71, "300 K": 0.764, "400 K": 0.835, "500 K": 0.876, "600 K": 0.901}}, "dielectric_response": {"method": "Perturbation theory in r²SCAN+rVV10 by our DFT code, on a shifted 2×2×2 mesh, with the ions' part from the harmonic modes at Γ. One soft mode can dominate that part in a cell.", "known_error": "These weren't themselves checked against measurements. In 356 oxide cells both constants were a median 2% above those of a method in VASP, whose static constant erred by about 25% against measured oxides. That one was 1.6 to 1.8 times too high for five of nine films with much La or Zr, and only 0.4 to 0.6 of the four highest measured constants, those of Nb₂O₅, SrTa₂O₆, LaLuO₃ and a bismuth borate.", "electronic_dielectric_constant": 4.27, "static_dielectric_constant": 22.2, "mean_born_charges_e": {"Nb": 5.55, "O": -2.46, "Ta": 6.12, "Y": 4.32, "Zr": 5.47}}, "run_times": ["r²SCAN+rVV10 relaxation, perturbation theory with a field and Allen–Feldman sums in our DFT code (102 atoms): 638 s on 16 vCPUs (AMD EPYC)."]}